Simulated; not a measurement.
{"formula": "Ba2Sr3InAl5", "space_group": "P-6m2", "property": "plasma frequency and Fermi velocity", "method": {"name": "r²SCAN", "program": "The DFT code and BoltzTraP2 26.3.1", "known_error": "In our tests on 28 metals, its plasma frequencies missed the measured ones by 13% in the median and were mostly too high, most of all in the magnets Fe and FeSn, at 1.7 and 2.6 times the measured."}, "notes": ["BoltzTraP2 interpolated the bands from 864 irreducible k-points. The sums over the Fermi surface are at 300 K, without spin–orbit coupling. The plasma frequency is Drude's, unscreened. All electrons are taken to have one mean free path λ, which isn't calculated. Correlations that make electrons heavier are left out."], "values": {"plasma_frequency_eV": 2.27, "rms_fermi_velocity_1e5_m_per_s": 2.92, "resistivity_times_mean_free_path_1e-16_ohm_m2": 32.4, "lowest_plasma_frequency_eV": 2.26, "highest_plasma_frequency_eV": 2.28, "resistivity_times_mean_free_path_along_best_axis_1e-16_ohm_m2": 30.6, "resistivity_times_mean_free_path_along_worst_axis_1e-16_ohm_m2": 33.4}, "structure": {"cell": {"a": 5.942, "c": 11.029}, "sites": [["Ba", "2g", 0, 0, 0.1979], ["Sr", "1c", "1/3", "2/3", 0], ["Sr", "2i", "2/3", "1/3", 0.3305], ["In", "1e", "2/3", "1/3", 0], ["Al", "2h", "1/3", "2/3", 0.3151], ["Al", "3k", 0.1593, 0.8407, 0.5]], "relaxed_in": "r²SCAN", "starting_structure": "a calculated one from the Open Quantum Materials Database"}, "ground_state": {"method": "r²SCAN", "program": "dft", "energy_above_hull_meV_per_atom": 0, "magnetic_order": "none"}, "notes_on_the_results": {"notes": ["The plasma frequency is 2.26 eV in the ab plane and 2.28 along c, with a root mean square of 2.27. On their own k-mesh, these sums have 0.71 states per eV and atom at the Fermi level.", "The resistivity times λ is 33.4 × 10⁻¹⁶ Ω m² in the ab plane and 30.6 along c, with a harmonic mean of 32.4."]}, "run_times": {"this_property": ["r²SCAN single point with band energies (11 atoms, 196 k-points, bands at 30 k-points): 23 s on 4 vCPUs (AMD EPYC).", "r²SCAN single point with band energies, 8 runs (11 atoms, 196 k-points): from 11 s (bands at 64 k-points) to 35 s (bands at 864 k-points) on 16 vCPUs (AMD EPYC), summing to 3.0 min.", "BoltzTraP2, band interpolation and Boltzmann transport, 5 runs (11 atoms, 6 bands): from 3 s (30 irreducible k-points) to 13 s (864 irreducible k-points) on 4 vCPUs (AMD EPYC), summing to 28 s.", "Together these used 51 vCPU-minutes."]}}